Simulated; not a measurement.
{"formula": "NH4Mg(HSO4)(SO4)·2H2O", "space_group": "P-1", "property": "effective masses", "method": {"name": "r²SCAN+rVV10 without spin–orbit coupling or phonons, as the bare bands' conductivity masses, averaged over each edge's carriers at 300 K", "program": "The DFT code and BoltzTraP2 26.3.1", "known_error": "We have no test on bands as narrow as its holes', whose masses depend strongly on the functional, and whose real carriers often hop as small polarons, while in our tests the electrons' masses of 12 semiconductors were 8% off HSE06's."}, "notes": ["A carrier's mass is the harmonic mean over directions.", "The distance to the next band is the least at one k-point, among the states within 0.1 eV of the edge.", "A density-of-states mass gives the effective density of states at 300 K, and can lie under the conductivity mass where a band isn't parabolic.", "Values are capped at 50 mₑ. A heavier mass is only rough, and the interpolation's noise can make it far too light.", "Coordinates of k are in the reciprocal axes of the conventional cell.", "The remaining notes are on the crystal's structure and ground state.", "The gap in r²SCAN+rVV10 is typically 20 to 30% too narrow, by our tests."], "values": {"electron_mass_mₑ": 0.53, "electron_masses_by_direction_mₑ": {"at 12° from [101]": 0.51, "at 20° from b": 0.54, "at 22° from the normal to the bc plane": 0.55}, "electron_density_of_states_mass_mₑ": 0.53, "effective_density_of_conduction_states_at_300_K_per_cm3": 9.6e+18, "conduction_bottom_at": "Γ", "distance_to_the_next_conduction_band_eV": 2.14, "hole_mass_mₑ": 49, "hole_masses_by_direction_mₑ": {"at 14° from b": 33, "at 16° from the normal to the ab plane": 40, "at 18° from a": "over 50"}, "hole_density_of_states_mass_mₑ": 16, "effective_density_of_valence_states_at_300_K_per_cm3": 1.6e+21, "valence_top_at": "zone-boundary point k = (0, 0, 0.5)", "distance_to_the_next_valence_band_eV": 0.09}, "structure": {"cell": {"a": 7.002, "b": 7.661, "c": 8.239, "alpha": 85.36, "beta": 73.81, "gamma": 76.95}, "sites": [["N", "2i", 0.2429, 0.261, 0.4937], ["H", "2i", 0.117, 0.0424, 0.8308], ["H", "2i", 0.1195, 0.3005, 0.4449], ["H", "2i", 0.1978, 0.5814, 0.1188], ["H", "2i", 0.2149, 0.3172, 0.6099], ["H", "2i", 0.2612, 0.7847, 0.488], ["H", "2i", 0.2718, 0.1246, 0.5063], ["H", "2i", 0.3224, 0.9212, 0.8488], ["H", "2i", 0.3687, 0.2972, 0.412], ["H", "2i", 0.3908, 0.4578, 0.1584], ["Mg", "2i", 0.253, 0.2527, 0.992], ["S", "2i", 0.2006, 0.618, 0.7648], ["S", "2i", 0.2899, 0.8999, 0.2357], ["O", "2i", 0.0527, 0.7215, 0.9071], ["O", "2i", 0.0857, 0.8699, 0.2645], ["O", "2i", 0.1422, 0.6678, 0.6041], ["O", "2i", 0.2024, 0.4242, 0.797], ["O", "2i", 0.2474, 0.0443, 0.8511], ["O", "2i", 0.261, 0.4578, 0.1361], ["O", "2i", 0.3118, 0.0837, 0.1879], ["O", "2i", 0.3437, 0.8705, 0.4094], ["O", "2i", 0.4025, 0.6555, 0.7486], ["O", "2i", 0.4388, 0.7714, 0.1164]], "relaxed_in": "r²SCAN+rVV10", "starting_structure": "a calculated one from the Open Quantum Materials Database"}, "ground_state": {"method": "r²SCAN+rVV10", "program": "dft", "energy_above_hull_meV_per_atom": 0, "magnetic_order": "none"}, "notes_on_the_results": {"notes": ["Holes, whose edge lies at the zone-boundary point k = (0, 0, 0.5): 32.7 mₑ at 14° from b, 39.8 at 16° from the normal to the ab plane and 190 at 18° from a, with a harmonic mean of 49.2. Their density-of-states mass, with all bands and valleys, is 15.9 mₑ. At the edge's own wavevector, the next band lies 0.18 eV lower. Among the states within 0.1 eV of the edge, that vertical distance falls to about 0.09 eV."]}, "run_times": {"this_property": ["r²SCAN+rVV10 single point with band energies, 5 runs (46 atoms, 32 k-points): from 14 s (bands at 71 k-points) to 30 s (bands at 320 k-points) on 16 vCPUs, summing to 2.0 min.", "BoltzTraP2, band interpolation and Boltzmann transport (46 atoms, 8 bands, 383 irreducible k-points): 6 s on 4 vCPUs (Intel Xeon).", "Together these used 32 vCPU-minutes."]}}